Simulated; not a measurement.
{"formula": "GaMo4S8", "space_group": "F-43m", "property": "vacancy", "of": {"defect": "Mo vacancy", "charge": 0}, "method": {"name": "r²SCAN supercell, relaxed in a fixed cell", "program": "dft", "known_error": "In 25 pure metals the vacancy's energy was 0.3 eV from the measured one on average and up to 1.1 eV off, and five vacancies other than O's in compounds with a gap were 0.2 to 1.1 eV too low; no alloy or metallic compound was checked, and of magnetic compounds only two oxides, whose O vacancies were 0.3 and 0.9 eV too high."}, "notes": ["It is in a ferromagnetic supercell of 78 atoms that repeats every 12.0 Å.", "In the compound the chemical potential of Mo is at most its element's, and wherever it is lower, the vacancy costs less by as much.", "Only the neutral defect was calculated, though in a crystal with a gap a charged one may cost less.", "The remaining notes are on the crystal's structure and ground state.", "r²SCAN can choose the wrong magnetic order, or give one to a crystal that really has none."], "caution": "The crystal's structure or ground state is in some doubt; see the notes after the results.", "structure": {"cell": {"a": 9.79}, "sites": [["Ga", "4a", 0, 0, 0], ["Mo", "16e", 0.3984, 0.3984, 0.3984], ["S", "16e", 0.135, 0.135, 0.135], ["S", "16e", 0.6331, 0.6331, 0.6331]], "relaxed_in": "r²SCAN", "starting_structure": "a measured one from the Crystallography Open Database"}, "values": {"formation_energy_with_its_atom_put_in_its_element_eV": 2.87, "the_same_with_no_atom_moved_eV": 3.41, "element_as": "bcc Mo (space group Im-3m)", "change_of_net_moment_muB": 0.0}, "ground_state": {"method": "r²SCAN", "program": "dft", "energy_above_hull_meV_per_atom": 0, "magnetic_order": "ferromagnetic", "kind_of_order_is_decided_in_this_method": false}, "notes_on_the_results": {"notes": ["A magnetic order or a slight distortion makes its Mo atoms unlike, and this is the cheapest that was calculated.", "Relaxing moves the nearest atoms: 6 S by between 0.16 Å inwards and 0.08 Å outwards.", "The crystal's gap in r²SCAN is 0.21 eV, and the vacancy leaves 1.0 empty states in it, about 0.1 eV above the valence band.", "The vacancy is set against the supercell relaxed without it, which lies 0.09 eV under the undistorted crystal. A learned potential (PET-OMat) gave DFT its first guesses, and found no other low minimum by pushing the atoms around this vacancy. 20 further starting structures for DFT had a new bond or two between the vacancy's anions, or one anion moved into the empty site. Those gave no clearly lower form. Also relaxed: another Mo from a starting structure with bonded anions, 0.06 eV higher (its largest move is S's 0.22 Å); another Mo from its first guess, 0.08 eV higher (its largest move is S's 0.20 Å); another Mo from a starting structure with an anion in the empty site, 0.10 eV higher (its largest move is S's 0.22 Å).", "The remaining notes are on the crystal's structure and ground state.", "The magnetic order is undecided, since the lowest states are too close to rank with confidence.", "A distortion to a lower symmetry strains the crystal by up to 0.8% and shifts atoms by up to 0.04 Å, which is averaged out in the structure that is given.", "In r²SCAN, a gap as narrow as this crystal's is often half the real one, or less."]}, "run_times": {"this_property": ["The learned potential PET-OMat, relaxations of a supercell with a vacancy (77 atoms, 2 defect positions): 49 s on 16 vCPUs (Intel Xeon).", "r²SCAN relaxation in a fixed cell, 23 runs (8 k-points, spin-polarised): from 94 s (77 atoms, 12 steps) to 10 min (77 atoms, 34 steps) on 16 vCPUs, summing to 1.9 h.", "r²SCAN single point, 53 runs (spin-polarised): from 17 s (13 atoms, 6×6×6 k-mesh) to 3.4 min (77 atoms, 36 k-points) on 16 vCPUs, summing to 55 min.", "r²SCAN single point (13 atoms, 48 k-points, spin-polarised): 17 s on 4 vCPUs (AMD EPYC).", "Together these used 45 vCPU-hours.", "Its runs, timed or not, include those on the perfect crystal, but not any shared ones behind its element's energy."]}}